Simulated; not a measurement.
{"formula": "ScIn2AlO6", "space_group": "R3", "property": "elastic stiffness", "method": {"name": "r²SCAN, from the stresses under strains of about 1% with the atoms relaxed, at 0 K", "program": "dft", "known_error": "In our tests of r²SCAN on semiconductors and insulators without moments, the bulk modulus was typically 6% from the measured one (167 crystals), and the shear modulus 4%, mostly too high (57)."}, "notes": ["The constants are the independent ones, in Voigt's notation, with x along a and y in the plane of a and b.", "The first three moduli are a polycrystal's, as Hill's means of Reuss's and Voigt's bounds, and they give the sound speeds and the Debye temperature. The hydrostatic bulk modulus is a single crystal's, in the limit of zero pressure. The minimum conductivity is Cahill's estimate of what vibrations alone would carry in the same solid fully disordered, at high temperature, and isn't the crystal's.", "An elastically stable crystal can still have unstable vibrations.", "The remaining notes are on the crystal's structure and ground state.", "The gap in r²SCAN is typically 20 to 30% too narrow, by our tests."], "values": {"bulk_modulus_GPa": 189, "shear_modulus_GPa": 91.5, "young_modulus_GPa": 236, "poisson_ratio": 0.29, "elastically_stable": true, "elastic_constants_GPa": {"C11": 349, "C12": 159, "C13": 113, "C33": 264, "C44": 89.1, "C14": 10.0, "C15": 12.6}, "density_g_per_cm3": 5.88, "hydrostatic_bulk_modulus_GPa": 186, "bulk_modulus_bounds_GPa": [186, 193], "shear_modulus_bounds_GPa": [90.0, 93.0], "universal_anisotropy_index": 0.2, "bulk_over_shear_modulus": 2.07, "young_moduli_along_x_y_z_GPa": [254, 254, 214], "linear_compressibilities_along_x_y_z_per_TPa": [1.39, 1.39, 2.59], "longitudinal_sound_speed_km_per_s": 7.28, "transverse_sound_speed_km_per_s": 3.94, "mean_sound_speed_km_per_s": 4.4, "debye_temperature_K": 585, "minimum_lattice_thermal_conductivity_W_per_m_K": 1.7}, "structure": {"cell": {"a": 5.272, "c": 13.995}, "sites": [["Sc", "3a", 0, 0, 0], ["In", "3a", 0, 0, 0.2148], ["In", "3a", 0, 0, 0.7201], ["Al", "3a", 0, 0, 0.5057], ["O", "9b", 0.0264, 0.7275, 0.5977], ["O", "9b", 0.0462, 0.3337, 0.1044]], "relaxed_in": "r²SCAN", "starting_structure": "a calculated one from the Alexandria database"}, "ground_state": {"method": "r²SCAN", "program": "dft", "energy_above_hull_meV_per_atom": 64, "magnetic_order": "none"}, "run_times": {"this_property": ["r²SCAN relaxation in a fixed cell for the elastic constants, 4 runs (10 atoms, 196 k-points, 4 steps): 14 to 16 s each on 16 vCPUs (AMD EPYC), summing to 62 s."]}}